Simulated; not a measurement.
{"compound": "Os(C8H10)(acac)2", "formula": "C18H24O4Os", "g_per_mol": 494.6, "ligands_with_charges_guessed_from_their_bond_lengths": {"C8H10": "C1=CC2C=CC1CC2, bound by 4 C in the start", "acac": "CC(=O)C=C(C)[O-], bound by 2 O in the start"}, "crystal": "This packing is hypothetical. The start is the measured structure of Ru(C8H10)(acac)2 (at 200 K, Hiroi et al., 2014, doi:10.1021/om500927z; COD 4084661), with its Ru replaced by Os. A real crystal of the compound, if there is one, may pack or join in another way, which would probably make it less volatile. As it's used here, it's in P2_1 and is made of molecules, with 8 C18H24O4Os in a primitive cell.", "method": "Plane-wave PAW DFT in VASP 6.6.1, at 520 eV, without spin–orbit coupling. rev-vdW-DF2 relaxed the crystal, with its cell and in its starting symmetry unless a mode at Γ proved clearly unstable, and the free molecule. r²SCAN-D4, r²SCAN+rVV10 and, in all but the dearest crystals, PBE0-D4 are single points on those structures. The compound is taken to stay this crystal and to evaporate whole: melting, other crystal forms, the loss of a ligand and decomposition weren't calculated, so a value doesn't show that it can be sublimed. Each molecule is in a cube that keeps it over 9 Å from its images, with a dipole correction. The crystal's k-mesh is 2×1×1 for its energies, in a primitive cell of 9.7×15.6×22.6 Å, and repeats over at least 10.5 Å for its relaxation. PBE0's exact exchange is cut off at 7 Å in both phases. No larger or smaller molecule was tried in the vapour. Its vibrations weren't calculated, so it has no vapour pressure, and the crystal's stability is untested.", "known_errors": ["In a check against measurements, rev-vdW-DF2 met our marks for enthalpies and temperatures, but missed our mark for changes between like compounds. They're mostly halides, carbonyls, cyclopentadienyls and β-diketonates, with no amide or alkoxide. Some vibrations, single points and gases' shapes were redone after its first scores.", "On 69 measured crystals the enthalpy's mean error was 13% in rev-vdW-DF2, 13% in r²SCAN-D4, 19% in r²SCAN+rVV10 and 11% in PBE0-D4, with biases of +8%, +3%, +17% and +3%. Part of that is the measurements', as two of one compound differ by 13% on average, in the 39 that have several. In rev-vdW-DF2 the change between 92 like pairs was off by 14 kJ/mol (81% of its mean size), with the right sign in 40 of the 53 changes of 10 kJ/mol or more.", "On 29, the kelvins at which a measured pressure is reached were off by 8%, 12%, 8% and 12%, in that order of methods, and the pressures by a mean 1.0, 1.6, 1.0 and 1.7 powers of ten. For the 16 metal-organics, hypothetical packings included, log10 of the calculated pressure over the measured one averaged +1.2, +1.9, +0.1 and +2.4, and 9 M(acac)3's entropies of sublimation were 12 to 20% too high, which r²SCAN+rVV10's high enthalpies offset.", "Hypothetical packings were off by 24% in 25 enthalpies and 15% in 6 temperatures, in rev-vdW-DF2. The worst temperature, ZrBr4's, was off by -44%.", "A second DFT program, our DFT code, repeated 44 early crystals' static energies on the same structures. It differed by a mean 1.5% in r²SCAN+rVV10, but was always lower in rev-vdW-DF2: by 4 to 7% for compounds with carbon, and by up to 18% for halides.", "In small crystals, 680 eV (six tested) or finer grids (five) moved the static energies by 0.6% at most. Another 3 Å on the least vacuum and the mesh's least repeat (eleven) moved them by up to 0.3%, or 2% in SbI3. A larger cell for the vibrations moved six crystals' entropies by up to 1.6%, and their lowest optical modes by up to 7%, but in 39 whose first cell had forces of over 0.04 eV/Å it moved the entropy by up to 6%, and in 17 of those a low mode by 10 to 58%. ", "For a random 30 early molecules of over 35 atoms, a longer search of the gas's shapes, from another seed, gained at most 0.6 kJ/mol (0.3% of the static energy). "], "spin": {"net_unpaired_electrons": "0", "about": "The lowest that was found in r²SCAN, for the molecule in its starting shape. It's held in both phases, with the crystal's molecules parallel.", "others_in_kJ_per_mol_above_it": {"2": 229}}, "sublimation": [{"change": "Os(C8H10)(acac)2, crystal → Os(C8H10)(acac)2, gas", "static_energy_kJ_per_mol": {"rev-vdW-DF2": 127.9, "r²SCAN-D4": 114.9, "r²SCAN+rVV10": 132.4, "PBE0-D4": 114.3, "range": "18.1 kJ/mol, 15% of their mean size"}, "enthalpy_at_298_K_kJ_per_mol_guessed_as_2RT_less": {"rev-vdW-DF2": 122.9, "r²SCAN-D4": 109.9, "r²SCAN+rVV10": 127.4, "PBE0-D4": 109.4, "range": "18.0 kJ/mol, 15% of their mean size"}}], "parts_of_the_first_static_energy_kJ_per_mol": {"parting_the_rigid_molecules_in_rev-vdW-DF2": 134.3, "their_relaxing_in_the_gas_in_rev-vdW-DF2": -6.4, "the_D4_term_of_r²SCAN-D4": 80.6, "the_D4_term_of_PBE0-D4": 130.4}, "in_rev-vdW-DF2": {"mean_bonds_Å": {"relaxed_crystal": {"Os–O": 2.084, "Os–C": 2.171}, "gas": {"Os–O": 2.08, "Os–C": 2.168}}, "crystal": {"density_g_per_cm3": 1.935, "short_contacts_between_molecules_Å": {"O···H": 2.29, "C···H": 2.62, "C···C": 3.23}, "space_group": "P2_1", "hall_symbol": "P 2yb", "cell_Å_and_degrees": [9.652, 22.632, 15.552, 90.0, 91.01, 90.0], "fractional_sites": "Os 0.7542 0.7836 0.9569; Os 0.2491 0.7735 0.4086; Os 0.9758 0.5378 0.9078; Os 0.4998 0.5249 0.4499; O 0.5730 0.8309 0.9292; O 0.6366 0.7164 0.0098; O 0.7304 0.8278 0.0727; O 0.9132 0.7338 0.0136; O 0.0674 0.8186 0.4397; O 0.1324 0.7094 0.3452; O 0.2214 0.8226 0.2960; O 0.4086 0.7274 0.3490; O 0.8150 0.5862 0.8501; O 0.9999 0.4915 0.7934; O 0.0887 0.6044 0.8501; O 0.1598 0.4926 0.9368; O 0.6171 0.5908 0.5093; O 0.6811 0.4818 0.4137; O 0.3415 0.5675 0.5161; O 0.5433 0.4755 0.5589; C 0.4126 0.7566 0.9766; C 0.9293 0.7883 0.1466; C 0.4491 0.8112 0.9415; C 0.5038 0.7131 0.0100; C 0.8137 0.8260 0.1382; C 0.9693 0.7449 0.0882; C 0.3377 0.8540 0.9134; C 0.4437 0.6583 0.0500; C 0.7830 0.8685 0.2094; C 0.0888 0.7047 0.1104; C 0.0048 0.7982 0.7548; C 0.8739 0.8315 0.7212; C 0.9800 0.7748 0.8467; C 0.7615 0.8316 0.7908; C 0.9385 0.8251 0.9063; C 0.8474 0.7379 0.8499; C 0.8193 0.8556 0.8761; C 0.7285 0.7686 0.8194; C 0.9085 0.7463 0.3813; C 0.4146 0.7849 0.2187; C 0.9439 0.7986 0.4243; C 0.9996 0.7056 0.3431; C 0.2979 0.8213 0.2291; C 0.4598 0.7405 0.2751; C 0.8304 0.8376 0.4583; C 0.9394 0.6533 0.2955; C 0.2549 0.8616 0.1563; C 0.5784 0.7013 0.2499; C 0.4985 0.7722 0.6183; C 0.3686 0.8038 0.6538; C 0.4743 0.7562 0.5225; C 0.2569 0.8098 0.5816; C 0.3410 0.7204 0.5105; C 0.4343 0.8110 0.4703; C 0.2228 0.7494 0.5427; C 0.3160 0.8398 0.5022; C 0.8068 0.5330 0.7158; C 0.3144 0.5631 0.8730; C 0.7639 0.5760 0.7742; C 0.9207 0.4947 0.7259; C 0.2210 0.6065 0.8424; C 0.2819 0.5109 0.9167; C 0.6480 0.6174 0.7486; C 0.9562 0.4532 0.6541; C 0.2764 0.6603 0.7972; C 0.3971 0.4709 0.9476; C 0.8593 0.4956 0.1467; C 0.7283 0.5281 0.1118; C 0.9710 0.4936 0.0765; C 0.7519 0.5488 0.0185; C 0.0032 0.5558 0.0444; C 0.9130 0.4674 0.9927; C 0.8840 0.5858 0.0130; C 0.7932 0.4970 0.9615; C 0.8397 0.5562 0.4662; C 0.3561 0.5086 0.6453; C 0.7495 0.5963 0.5063; C 0.8044 0.5023 0.4273; C 0.2982 0.5517 0.5911; C 0.4755 0.4748 0.6292; C 0.8114 0.6491 0.5521; C 0.9174 0.4612 0.3986; C 0.1703 0.5842 0.6185; C 0.5317 0.4336 0.6969; C 0.2338 0.5215 0.2486; C 0.3653 0.4942 0.2085; C 0.2646 0.5388 0.3433; C 0.4814 0.4885 0.2778; C 0.3956 0.5766 0.3510; C 0.3129 0.4849 0.3949; C 0.5137 0.5492 0.3157; C 0.4305 0.4578 0.3591; H 0.3019 0.7478 0.9819; H 0.9904 0.7920 0.2062; H 0.3537 0.8666 0.8457; H 0.3452 0.8948 0.9520; H 0.2333 0.8355 0.9198; H 0.5275 0.6295 0.0736; H 0.3795 0.6337 0.0027; H 0.3765 0.6702 0.1039; H 0.6716 0.8782 0.2096; H 0.8398 0.9103 0.1987; H 0.8165 0.8506 0.2721; H 0.1504 0.6971 0.0526; H 0.0487 0.6613 0.1301; H 0.1544 0.7221 0.1631; H 0.0962 0.8275 0.7559; H 0.0296 0.7607 0.7121; H 0.8316 0.8102 0.6625; H 0.8989 0.8776 0.7038; H 0.0695 0.7498 0.8721; H 0.6679 0.8555 0.7694; H 0.0103 0.8442 0.9539; H 0.8518 0.6898 0.8562; H 0.7906 0.8991 0.9005; H 0.6331 0.7463 0.7986; H 0.7980 0.7367 0.3749; H 0.4715 0.7900 0.1590; H 0.8246 0.8793 0.4215; H 0.8541 0.8495 0.5257; H 0.7289 0.8158 0.4545; H 0.0229 0.6235 0.2756; H 0.8804 0.6682 0.2381; H 0.8674 0.6286 0.3365; H 0.1973 0.8999 0.1805; H 0.1854 0.8376 0.1112; H 0.3456 0.8763 0.1201; H 0.5371 0.6595 0.2236; H 0.6404 0.6897 0.3075; H 0.6439 0.7218 0.2011; H 0.5209 0.7313 0.6548; H 0.5912 0.8005 0.6248; H 0.3948 0.8482 0.6786; H 0.3251 0.7788 0.7080; H 0.5631 0.7328 0.4953; H 0.1639 0.8325 0.6042; H 0.3444 0.6729 0.4982; H 0.5072 0.8334 0.4283; H 0.1269 0.7260 0.5579; H 0.2924 0.8857 0.4861; H 0.7489 0.5302 0.6550; H 0.4241 0.5708 0.8609; H 0.6924 0.6589 0.7240; H 0.5880 0.6290 0.8057; H 0.5801 0.5985 0.6981; H 0.9318 0.4072 0.6723; H 0.8978 0.4638 0.5949; H 0.0683 0.4556 0.6419; H 0.3323 0.6893 0.8432; H 0.1903 0.6853 0.7677; H 0.3502 0.6476 0.7472; H 0.3678 0.4242 0.9398; H 0.4944 0.4802 0.9145; H 0.4153 0.4782 0.0172; H 0.8343 0.4500 0.1666; H 0.9022 0.5182 0.2042; H 0.6367 0.4990 0.1132; H 0.7045 0.5669 0.1522; H 0.0646 0.4703 0.0987; H 0.6621 0.5728 0.9916; H 0.0993 0.5784 0.0631; H 0.9424 0.4232 0.9711; H 0.8792 0.6337 0.0044; H 0.7207 0.4770 0.9152; H 0.9499 0.5671 0.4689; H 0.3080 0.5027 0.7078; H 0.8643 0.6346 0.6120; H 0.7298 0.6808 0.5683; H 0.8889 0.6711 0.5120; H 0.8886 0.4416 0.3360; H 0.9291 0.4247 0.4453; H 0.0174 0.4840 0.3938; H 0.0828 0.5709 0.5762; H 0.1846 0.6321 0.6102; H 0.1426 0.5745 0.6851; H 0.6432 0.4270 0.6879; H 0.4812 0.3900 0.6909; H 0.5127 0.4503 0.7621; H 0.1996 0.5610 0.2122; H 0.1469 0.4898 0.2463; H 0.3432 0.4507 0.1798; H 0.4034 0.5227 0.1562; H 0.1761 0.5612 0.3728; H 0.5744 0.4668 0.2528; H 0.3896 0.6242 0.3630; H 0.2457 0.4620 0.4400; H 0.6062 0.5739 0.2976; H 0.4626 0.4129 0.3761"}, "gas": {"Os(C8H10)(acac)2": {"search": "The learned potential OrbMol-v2 relaxed 16 shaken starts, with any groups turned, and no other isomer tried. DFT relaxed the shape that it has in the crystal's start, and the potential's lowest. They ended within 0.3 kJ/mol.", "ligand_atoms_at_bonding_distance": "Os has 4 C and 4 O", "dipole_D": 1.5, "structure_Å": "Os 0.094 -0.072 -0.095; O 1.459 1.325 0.644; O -1.345 1.414 -0.209; O -0.348 -0.120 1.928; O -1.618 -1.204 -0.483; C -0.060 3.197 0.728; C -2.421 -1.302 1.790; C 1.159 2.543 0.948; C -1.223 2.633 0.172; C -1.386 -0.640 2.476; C -2.495 -1.522 0.409; C 2.295 3.287 1.604; C -2.457 3.478 -0.015; C -1.444 -0.497 3.975; C -3.707 -2.208 -0.171; C 1.961 -2.430 -2.751; C 3.095 -1.434 -2.383; C 0.679 -2.082 -1.959; C 2.578 -0.407 -1.349; C 0.959 -2.035 -0.458; C 0.287 -0.620 -2.176; C 1.985 -1.116 -0.131; C 1.319 0.294 -1.855; H -0.115 4.243 1.030; H -3.253 -1.669 2.389; H 2.052 4.342 1.782; H 3.195 3.220 0.974; H 2.536 2.805 2.565; H -2.328 4.493 0.381; H -3.311 2.996 0.486; H -2.703 3.539 -1.087; H -2.375 -0.899 4.394; H -1.350 0.566 4.246; H -0.589 -1.023 4.429; H -3.389 -3.071 -0.776; H -4.227 -1.512 -0.847; H -4.404 -2.544 0.606; H 2.259 -3.467 -2.524; H 1.739 -2.390 -3.830; H 3.455 -0.900 -3.278; H 3.962 -1.967 -1.959; H -0.150 -2.761 -2.199; H 3.357 0.310 -1.056; H 0.651 -2.841 0.214; H -0.566 -0.349 -2.803; H 2.513 -1.140 0.825; H 1.342 1.318 -2.237"}}}, "run_times": ["r²SCAN single point on a molecule, to choose its spin, in VASP, 2 runs (47 atoms): 70 to 252 s each on 16 vCPUs (Intel Xeon).", "rev-vdW-DF2 relaxation of a crystal and its cell in VASP, 5 runs (376 atoms): 10,703 to 10,962 s each on 32 vCPUs (AMD EPYC, Intel Xeon).", "single points on a crystal, up to r²SCAN+rVV10, in VASP (376 atoms): 3,448 s on 32 vCPUs (Intel Xeon).", "single points on a crystal, up to PBE0, in VASP (376 atoms): 13,107 s on 32 vCPUs (Intel Xeon).", "rev-vdW-DF2 single point on a molecule in its crystal's shape, in VASP, 4 runs (47 atoms): 162 to 268 s each on 16 vCPUs (AMD EPYC, Intel Xeon).", "a search of a molecule's shapes, with the learned potential OrbMol-v2 (47 atoms): 68 s on 8 vCPUs (AMD EPYC).", "rev-vdW-DF2 relaxation of a molecule in VASP, 2 runs (47 atoms): 1,531 to 1,778 s each on 16 vCPUs (AMD EPYC).", "single points on a molecule, up to r²SCAN+rVV10, in VASP (47 atoms): 598 s on 16 vCPUs (Intel Xeon).", "single points on a molecule, up to PBE0, in VASP (47 atoms): 844 s on 16 vCPUs (AMD EPYC)."]}